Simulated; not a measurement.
{"formula": "OsOF4", "space_group": "P2_12_12_1", "property": "spin–orbit splittings at the band edges", "method": {"name": "r²SCAN with spin–orbit coupling", "program": "dft", "known_error": "In our tests on 11 semiconductors with no atom heavier than tellurium, r²SCAN's split-off energies were typically 5% under the measured ones (in Carrier and Wei, arXiv:cond-mat/0403409), while its gaps are usually too narrow, and its spin splittings have had only one test against measurement (Sakano et al., arXiv:1205.3005)."}, "notes": ["The bands, and so the gap, were made self-consistent with spin–orbit coupling, with no atom moved.", "Coordinates of k are in the reciprocal axes of the conventional cell.", "The remaining notes are on the crystal's structure and ground state.", "A real form can lie above another if it is made at high pressure or temperature. DFT can also misrank two forms, as r²SCAN puts rutile above anatase, and hcp Co above bcc."], "caution": "Some of these results are doubtful; see the notes after them.", "structure": {"cell": {"a": 5.401, "b": 9.471, "c": 12.445}, "sites": [["Os", "4a", 0.114, 0.2318, 0.2942], ["Os", "4a", 0.1497, 0.4828, 0.988], ["O", "4a", 0.0792, 0.5735, 0.5297], ["O", "4a", 0.1445, 0.819, 0.2282], ["F", "4a", 0.0657, 0.8436, 0.464], ["F", "4a", 0.1094, 0.1022, 0.5488], ["F", "4a", 0.0909, 0.5749, 0.1356], ["F", "4a", 0.1288, 0.1124, 0.1756], ["F", "4a", 0.1365, 0.4021, 0.8519], ["F", "4a", 0.1551, 0.3437, 0.4327], ["F", "4a", 0.1296, 0.869, 0.8573], ["F", "4a", 0.1556, 0.651, 0.7291]], "relaxed_in": "r²SCAN+rVV10", "starting_structure": "a calculated one from the Materials Project"}, "values": {"r²SCAN_gap_without_the_coupling_eV": 0.96, "r²SCAN_gap_with_the_coupling_eV": 0.97, "valence_top_at": "near k = (0.08, 0, 0)", "conduction_bottom_at": "near k = (0, 0.17, 0)", "valence_spin_splitting_meV": 14, "valence_spin_splitting_coefficient_α_eV_Å": 0.07, "conduction_spin_splitting_meV": 15, "conduction_spin_splitting_coefficient_α_eV_Å": 0.07}, "ground_state": {"method": "r²SCAN+rVV10", "program": "dft", "energy_above_hull_meV_per_atom": 60, "magnetic_order": "none"}, "notes_on_the_results": {"notes": ["r²SCAN's gap with the coupling, 0.97 eV, is well under HSE06's with spin–orbit coupling, 2.55, which can make the spin splittings many times too large.", "Without the coupling, neither edge is a threefold level that lies clear of the other bands, so no split-off energy is given.", "Spins at the valence edge: the band's two branches lie 14 meV apart. The edge lies 0.097 Å⁻¹ from Γ, where time reversal makes them meet, and 3.9 meV higher than the band there. Near Γ they part by 2αk, with a linear coefficient α of 0.07 eV Å along [1 0 0], under 0.05 along [0 1 0], and next to nothing at right angles to both. The spins point towards the point or away from it, in a radial pattern, one way where k lies along [1 0 0] and the other way where it lies across that. Their component along any one axis makes up at most 75% of their squared length, with each direction of k weighted by its splitting squared. But the spin–orbit field that splits the branches keeps less to one axis than the spins do, since they follow it more fully along some axes than along others. The field's share, which is the largest α² over the sum of α² along α's three principal axes, is 70%, and counts as the overall share. Rashba's pattern makes up 0% of the spins' squared length, with the same weights.", "Spins at the conduction edge: the band's two branches lie 15 meV apart. The edge lies 0.111 Å⁻¹ from Γ, where time reversal makes them meet, and 2.0 meV lower than the band there. Near Γ they part by 2αk, with a linear coefficient α of 0.07 eV Å along [0 1 0], under 0.05 along [1 0 0], and next to nothing at right angles to both. The spins turn the opposite way to k as k goes round the point, in Dresselhaus's pattern. Their component along any one axis makes up at most 70% of their squared length, with each direction of k weighted by its splitting squared. Rashba's pattern makes up 0% of the spins' squared length, with the same weights.", "The remaining notes are on the crystal's structure and ground state.", "The crystal lies 60 meV per atom above another structure of this formula, one built by analogy with a form of WOF₄, in space group C2/m.", "At its size, the gap in r²SCAN+rVV10 is typically 20 to 40% too narrow, by our tests, and can be under half the real one."]}, "run_times": {"this_property": ["r²SCAN single point (48 atoms, 16 k-points): 62 s on 4 vCPUs (Intel Xeon Platinum 8488C).", "r²SCAN single point (48 atoms, 60 k-points): 26 s on 16 vCPUs (AMD EPYC).", "r²SCAN single point with band energies (48 atoms, 40 k-points, bands at 67 k-points): 66 s on 16 vCPUs (AMD EPYC).", "r²SCAN single point with band energies (48 atoms, 40 k-points, bands at 4 k-points): 2.8 min on 4 vCPUs (Intel Xeon Platinum 8259CL).", "r²SCAN+SOC single point with band energies (48 atoms, 45 k-points, with a search for the band edges over many further k-points): 4.2 min on 16 vCPUs (AMD EPYC).", "Together these used 1.8 vCPU-hours."]}}